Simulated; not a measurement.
{"formula": "C6H10N4", "space_group": "P2_1/c", "property": "spin–orbit splittings at the band edges", "method": {"name": "r²SCAN with spin–orbit coupling", "program": "dft", "known_error": "In our tests on 11 semiconductors with no atom heavier than tellurium, r²SCAN's split-off energies were typically 5% under the measured ones (in Carrier and Wei, arXiv:cond-mat/0403409), while its gaps are usually too narrow, and its spin splittings have had only one test against measurement (Sakano et al., arXiv:1205.3005)."}, "notes": ["The bands, and so the gap, were made self-consistent with spin–orbit coupling, with no atom moved.", "The crystal has an inversion, which with time reversal keeps every level twofold, so no band's spins are split.", "Coordinates of k are in the reciprocal axes of the conventional cell.", "The remaining notes are on the crystal's structure and ground state.", "In a crystal of molecules, the gap in r²SCAN+rVV10 was typically 35 to 45% narrower than by G₀W₀ in our tests."], "values": {"r²SCAN_gap_without_the_coupling_eV": 3.08, "r²SCAN_gap_with_the_coupling_eV": 3.08, "valence_top_at": "zone-boundary point k = (0.5, 0, 0)", "conduction_bottom_at": "near k = (0.5, 0.42, 0)", "valence_spin_splitting_meV": 0, "valence_spin_splitting_coefficient_α_eV_Å": 0, "conduction_spin_splitting_meV": 0, "conduction_spin_splitting_coefficient_α_eV_Å": 0}, "structure": {"cell": {"a": 7.693, "b": 5.4, "c": 7.355, "beta": 101.14}, "sites": [["C", "4e", 0.0021, 0.2166, 0.0988], ["C", "4e", 0.1599, 0.6192, 0.4891], ["C", "4e", 0.1621, 0.1013, 0.0901], ["H", "4e", 0.0039, 0.1126, 0.6767], ["H", "4e", 0.3046, 0.5998, 0.908], ["H", "4e", 0.3123, 0.1299, 0.7349], ["H", "4e", 0.408, 0.7479, 0.5926], ["H", "4e", 0.4259, 0.1809, 0.1218], ["N", "4e", 0.3218, 0.7307, 0.4697], ["N", "4e", 0.3239, 0.1934, 0.1915]], "relaxed_in": "r²SCAN+rVV10", "starting_structure": "a measured one from the Crystallography Open Database"}, "ground_state": {"method": "r²SCAN+rVV10", "program": "dft", "energy_above_hull_meV_per_atom": 104, "magnetic_order": "none"}, "notes_on_the_results": {"notes": ["Without the coupling, neither edge is a threefold level that lies clear of the other bands, so no split-off energy is given."]}, "run_times": {"this_property": ["r²SCAN single point (40 atoms, 36 k-points): 11 s on 4 vCPUs (Intel Xeon).", "r²SCAN single point (40 atoms, 128 k-points): 11 s on 16 vCPUs (Intel Xeon).", "r²SCAN single point with band energies, 3 runs (40 atoms, 36 k-points): from 14 s (bands at 92 k-points) to 17 s (bands at 41 k-points) on 16 vCPUs (Intel Xeon), summing to 47 s.", "r²SCAN+SOC single point with band energies (40 atoms, 36 k-points, with a search for the band edges over many further k-points): 18 s on 16 vCPUs (Intel Xeon).", "Together these used 21 vCPU-minutes."]}}